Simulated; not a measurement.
{"formula": "Ag2GaAlTe4", "space_group": "I-4", "property": "point defect", "of": {"defect": "Ag vacancy", "site": ["Ag", "2c", 0, 0.5, 0.25]}, "method": {"name": "r²SCAN+rVV10 supercell at one k-point, searched from several starting structures in PBEsol, corrected for its size, and set against HSE06's band edges", "program": "VASP 6.6.1, with our DFT code for the band edges and the permittivity, and pydefect 0.10.1 for the correction", "known_error": "This sort of defect wasn't checked systematically, but donors' levels deeper than 0.1 eV were 0.4 eV from measured ones on average, and anion vacancies' 0.6 eV; formation energies were 0.5 eV off for Schottky and Frenkel pairs, nearly all in halides, and a like calculation of neutral oxygen vacancies was 0.8 eV off."}, "notes": ["Charges from +1 to −1 were calculated, in a supercell of 48 atoms whose images lie 11.7 Å apart. There, at one mean-value k-point, away from Γ, VASP relaxed seven defect structures with PBEsol, and then, with r²SCAN+rVV10, the best at each charge that the defect held. A relaxation stops, often at its first step in the second functional, once it is predicted to gain under 4 meV more in the first or 8 meV in the second, and that gain is counted. One that runs out of steps may have up to 50 meV left. The size correction (after Kumagai and Oba) uses a static permittivity of 10.6 to 10.8 by axis. Of two sites it is on the one that is lowest at a charge of −1, by 0.03 eV in PBEsol. Its other charges were started only there, and on another site its levels may differ.", "The remaining notes are on the crystal's structure and ground state.", "r²SCAN+rVV10 puts Cu's and Ag's filled d levels too high, so such a compound's gap is typically 0.6 to 1.1 eV too narrow, and can close.", "With spin–orbit coupling a gap in r²SCAN+rVV10 is usually too narrow, so it needn't be nearer the real one than the gap without."], "values": {"host_band_gap_eV": 1.64, "stable_charges": [0, -1], "transition_levels": [{"charges": "0/-1", "above_valence_band_eV": 0.05, "below_conduction_band_eV": 1.59, "kind": "shallow acceptor"}], "formation_energy_with_fermi_level_at_valence_band_top_eV": {"0": 0.58, "-1": 0.62}, "formation_energy_with_fermi_level_in_mid_gap_eV": -0.2, "growth_for_these_energies": {"favours_the_defect": "most", "chemical_potentials_from_elements_at_0_K_eV": {"Ag": -0.22}, "in_equilibrium_with": ["solid AgAlTe₂ from the Materials Project", "solid Ga₂Te₅ from the Materials Project", "solid AgGa₅Te₈ (structure by analogy)"]}, "opposite_growth": {"chemical_potentials_from_elements_at_0_K_eV": {"Ag": 0.0}, "in_equilibrium_with": ["elemental Ag"], "adds_to_formation_energy_eV": 0.22}}, "structure": {"cell": {"a": 6.339, "c": 12.021}, "sites": [["Ag", "2a", 0, 0, 0], ["Ag", "2c", 0, 0.5, 0.25], ["Ga", "2b", 0, 0, 0.5], ["Al", "2d", 0, 0.5, 0.75], ["Te", "8g", 0.2305, 0.25, 0.6254]], "relaxed_in": "r²SCAN+rVV10", "starting_structure": "a calculated one from the Open Quantum Materials Database"}, "ground_state": {"method": "r²SCAN+rVV10", "program": "our DFT code", "energy_above_hull_meV_per_atom": 1, "magnetic_order": "none"}, "notes_on_the_results": {"notes": ["Aligned by the mean electrostatic potential, HSE06's valence-band top lies 0.29 eV below r²SCAN+rVV10's, and its conduction-band bottom 0.18 eV above r²SCAN+rVV10's, whose gap is 1.18 eV with the supercell's settings. These values leave out spin–orbit coupling, which narrows the ground state's gap by 0.17 eV. Unless it is said below, a deep level stays put while those edges move, so its depth changes by that edge's shift.", "The level (0/−1) is shallow: no deeper state of its hole was found by a search that began in PBEsol, and a hydrogen-like model with a calculated band mass of 0.39 free-electron masses binds it by roughly 0.048 eV.", "At a charge of −1, its 4 nearest Te (at first 2.77 Å away) move about 0.2 Å inwards.", "With the Fermi level less than 1.02 eV below the conduction-band bottom its energy is below zero, so it would form until it had pushed the Fermi level back."]}, "run_times": {"this_property": ["Our DFT code, r²SCAN single point, 2 runs (8 atoms): 11 s (36 k-points) and 14 s (144 k-points) on 4 vCPUs.", "Our DFT code, r²SCAN single point with band energies, 3 runs (8 atoms): from 9 s (75 k-points, bands at 4 k-points) to 19 s (36 k-points, bands at 62 k-points) on 4 vCPUs (AMD EPYC), summing to 39 s.", "Our DFT code, HSE06 single point with band energies (8 atoms, 75 k-points, bands at 4 k-points): 2.1 min on 16 vCPUs (AMD EPYC).", "Our DFT code, r²SCAN DFPT Γ-point phonons, permittivity and Born charges with their ground state (8 atoms, 5×5×5 k-mesh, 7×7×7 k-mesh for the density and further k-points of its own for the field's response): 86 s on 16 vCPUs (AMD EPYC).", "pydefect, finite-size charge corrections, 6 runs: 2 s each on 4 vCPUs (Intel Xeon), summing to 12 s.", "Its runs, timed or not, include those on the perfect crystal, and any on an element, but not those behind its hull of competing phases."]}}